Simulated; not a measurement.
{"title": "Selective deposition: Hf(MeCp)₂Me(OMe) [methoxo(methyl)bis(methylcyclopentadienyl)hafnium] on a layer of the inhibitor butanal on bare Ru(0001)", "layer": {"each_molecule_binds_by": "butanal → C₄H₇O* + ½ H₂", "molecules_in_the_full_cell": 6, "molecules_per_nm2": 3.8, "note": "The layer is taken as given here, whether or not it would form and last at a process's temperature."}, "notation": "A star marks what is bound to the surface, and an inhibitor's group is written as its formula in square brackets.", "series": [{"series": "Selective deposition: Hf(MeCp)₂Me(OMe) [methoxo(methyl)bis(methylcyclopentadienyl)hafnium] on a layer of butanal on each surface", "what_changes": "the surface"}, {"series": "Selective deposition: each precursor on a layer of butanal on bare Ru(0001)", "what_changes": "the precursor"}, {"series": "Selective deposition: Hf(MeCp)₂Me(OMe) [methoxo(methyl)bis(methylcyclopentadienyl)hafnium] on a layer of each inhibitor on bare Ru(0001)", "what_changes": "the inhibitor"}], "method": {"slab": "The slab was cut from the bulk crystal, with 4 atomic layers. The lowest 2 are held at the bulk's places. Its pattern was then repeated in a wider cell. Learned potentials proposed the layer's packing. For this record DFT relaxed all but the 50 held atoms of the slab's 172 (Ru₁₀₀C₂₄H₄₂O₆), in a periodic cell of 13.49 by 13.49 Å at 120° (1.57 nm²) that is 30 Å high. Those atoms and that height are the full layer's.", "dft": "Plane-wave PAW DFT, with a cutoff of 540 eV (around which the plane waves fade out), a 2×2 mesh of k-points shifted from Γ by 0.5 and 0.5 of a step, Gaussian smearing of 0.2 eV and a dipole correction. Each gas is one molecule in a box, at the same cutoff. Structures were converged on r²SCAN+rVV10's own forces, to 0.05 eV/Å, or at worst 0.1, unless a doubt says otherwise, by our optimiser, in which a learned potential only chooses the next point. Each energy is then a single point with a search for lower electronic states, magnetic ones included. The values in optB88-vdW and rev-vdW-DF2 are such single points on r²SCAN+rVV10's structures, and not those methods' own minima or saddles.", "search": "The structures were proposed by the potential PET-MAD (PET-MAD-S 1.6, learned from r²SCAN without spin), with D3(BJ) added. For binding, the whole precursor was dropped on the layer from up to 28 starts, and the lowest were briefly annealed with the layer. A reaction's own start counts as bound too, unless the potential's way in to it has a hump that would hinder it. A lower start behind such a hump is noted, or listed as a reaction if it binds by over 1.8 eV. Each search's energies count from the lowest, in DFT, of a few forms of the layer alone, among them any lower one that it had itself made. These reactions were searched, unless a note says otherwise: the sort that is fastest on the clean face and up to two others, at the roomiest places that the layer leaves, and the likeliest of a few sorts of attack on the inhibitor. For each, the precursor was lowered into the layer from up to 28 starts, held with its bonds half made, and annealed. The lowest structures were climbed to saddles, or scanned along those bonds. Where the top was low, the precursor was also drawn back out by stages, to look for a higher point on its way in. DFT then converged the best path's top and its products, but didn't follow the path between them. A saddle has a negative curvature in DFT along the reacting bonds, and may have soft unstable motions besides. Where none was reached, the top is a structure that springs held, without the springs' energy, which can lie above or below the true saddle. Where the way in has a top too, the values are for the one whose free energy at 500 K is estimated to be higher, and each rate takes whichever is higher by its own method and temperature. A second learned potential also annealed some of the best structures, and its structure is used where DFT found that clearly lower. A lower pose or path, or another reaction altogether, may exist.", "warnings": "The optimiser's points go through the program's interface for dynamics, which can warn of a trajectory's energy whenever the search jumps to an unrelated structure. A real change of electronic state at a given structure shows against its single point, and is then listed as a doubt.", "states": "All of these are r²SCAN+rVV10's, unless a key names another method. An atom's number is its place in the cell, and a bonded neighbour is any atom within about 1.3 times the sum of the covalent radii, which at a saddle can be a mere contact. Energies count from the surface before the step, with any arriving gas far away. Atoms' moments are Hirshfeld's. The dipole is the whole cell's, and is positive where its positive end is on top. The room above a site is the mean distance to the inhibitors' nearest heavy atom from points 1.5, 3 and 4.5 Å above it, each counted up to 6 Å. Positions are those of the precursor and the atoms that hold it, with the vacuum along +z.", "rates": "Rates are by transition-state theory, from each named method's energies on r²SCAN+rVV10's structures, with a value for each temperature. The spread is the range of the methods' logarithms. rev-vdW-DF2 and optB88-vdW are close kin, so their agreement shows little. Gases are ideal, with their translation, rigid rotation, symmetry number and spin. Estimated vibrations come from a rule of ours, which turns a gas's rigid motions into soft vibrations and is fitted to calculated ones, so their prefactors are only typical ones. On 919 calculated states, most of them outside that fit, it misses the free energy's thermal part by 12% on average (about 13-fold in a rate at 280 °C), and by far more with bulky ligands, so it's shifted to match a like calculated state where there is one. For a bulky precursor that is bonded or reacting on an insulator's layer, that shift instead comes from fits of ours to how tightly its structure is held, made on about 4,000 calculated states. With each face left out in turn, they miss those states' thermal part by 5% on average (about threefold in a rate at 250 °C). They're less sure in the most crowded states, and at a top that is no saddle. On a conductor's layer the same fits are used, and are less sure, since they were made on insulators. They're corrected there by half of their mean miss on the clean face, for that precursor or else for others. Every site is taken to cover 0.2 nm², to match the calculated one, to ignore its neighbours and to trap each molecule that strikes it while it's empty. Desorption follows from that by detailed balance. “At once” marks a constant over kT/h, about 10¹³ s⁻¹, where this theory fails and no spread is given. A reaction's rate is how fast an unreacted site is converted for good, if that were its only reaction. A product can fall back until its by-product leaves, or until a further step uses it up, which is assumed to take a second. Only the time that a site spends unreacted is counted, so a rate can exceed that step's. An H atom that splits off an arriving molecule on a metal is assumed not to return. The rate includes the wait for a molecule, so it can't exceed the collisions, and methods that all reach that limit may still differ on the barrier. Tunnelling, other conformers and a weakly bound molecule's free gliding are left out, so the spread isn't the whole error. These are single steps on an ideal face, and not rates of growth."}, "known_errors": ["This method's transition states missed our check against measurements: r²SCAN+rVV10 put 18 of 19, mostly of small molecules on silicon and metals, lower against the gas than experiments do, and was off by 0.38 eV on average (76% of their mean size, or 3.7 decades in a rate at 250 °C), and rev-vdW-DF2 by 0.30 eV (59%). A second check judged r²SCAN+rVV10's mean errors by pass marks that we fixed beforehand. Its measurements are mostly of small molecules, and its desorptions mostly of weakly bound ones, near 200 K. The 55 free-energy barriers to desorption from metals were 22% off, mostly too high, which passes, but is no better than guessing one value for all (rev-vdW-DF2 was 30% off, mostly too low, and misses). Without Au and Ag r²SCAN+rVV10's error is 32%, which would miss. The 31 on bare oxides and graphite were 18% off, which passes (rev-vdW-DF2 was 29% off, and misses). The 20 prefactors of desorption were 1.5 decades off, mostly too high, which only just passes, but is no better than guessing one value for all. The 16 free-energy barriers to a first reaction on metals were 26% off, mostly too low, which misses (rev-vdW-DF2 was 26% off, mostly too low, and misses). The 14 free-energy barriers to a layer's decomposition on metals were 51% off, mostly too high, which misses, and is no better than guessing one value for all (rev-vdW-DF2 was 50% off, and misses). The worst was four times too high, in a perfect layer that left its fragments no free site, and 3 more layers gave no value. The 10 chances that a precursor reacts at a collision were 4.2 decades off, too high in 8, which misses, and is no better than guessing one value for all (rev-vdW-DF2 was 4.0 decades off, too high in 8, and misses). About half of those references are our estimates from the dose that saturates a face, whereas the calculation is for its best site. The 12 chances that H₂ or CH₄ reacts at a collision with a metal were 1.6 decades off, too high in 12, which passes (rev-vdW-DF2 was 1.0 decades off, too high in 10, and passes). The 43 full layers' densities were 27% off, which misses. On metals the outcome was right for 42 of 43 molecules that react on heating, and 18 of 27 that leave whole, which misses. Another 5 of its slowest cases hadn't ended. No rate was checked for a precursor of Mo, Ru or Hf, on a native oxide, or for any precursor on a layer.", "The layer is one packing in a small periodic cell, on an ideal slab, and a missing molecule repeats in every cell. A real layer has a range of gaps, and boundaries and dirt, and can spread aside to make room. A co-reactant can also change it, as by hydrolysing a silane's remaining ligands. So these numbers don't say whether a real film grows. No barrier in a layer has been checked against a measurement.", "Forty cases on layers were searched again, from another seed and with twice the effort. In r²SCAN+rVV10, 76 bound states moved by 0.06 eV on average (5% of the binding), and three were lower by 0.2 to 0.9 eV. 126 reactions' tops moved by 0.15 eV (13% of their mean distance from the gas's level): 12 were lower by 0.2 to 1.3 eV, and 14 higher by 0.2 to 1.0. So the fastest rate at 250 °C moved over a hundredfold on 17 of 75 faces. Both searches share their potentials and their rules for sites, and can miss the same path.", "Outside the rates, energies are electronic ones, extrapolated to no smearing, with no zero-point, thermal or entropy terms and no spin–orbit coupling. They hold for this slab and coverage, and the slab's size wasn't varied for this case.", "These are calculated steps on ideal slabs, and no forecast of whether or where a film grows, even where the methods agree. A rule that we built on such steps called 22 of 50 published cases of selective deposition rightly (44%), where always saying “no selectivity” gets 25."], "on_the_full_layer": {"the_layer_alone": {"room_above_the_roomiest_site_Å": 2.1, "work_function_eV": 3.73, "dipole_e_Å": 1.19}, "binding": {"value": {"quantity": "adsorption energy of the whole precursor, which is negative where it binds", "eV": {"r²SCAN+rVV10": -0.84, "optB88-vdW": -1.02, "rev-vdW-DF2": -0.71}, "agreement": "The slab's 3 methods with dispersion agree on the sign, and span 0.31 eV, or 37% of r²SCAN+rVV10's value."}, "held_by": "no bond or hydrogen bond, going by distances", "shortest_distances_Å": {"its H to an inhibitor's O": 2.27}, "height_of_its_Hf_above_the_undisturbed_layer's_highest_heavy_atom_Å": 2.3, "bader_charge_of_the_bound_molecule_e": 0.0}, "reactions": [{"sort": "scission of one of its C–H bonds", "equation": "Hf(MeCp)₂Me(OMe) → C₁₄H₁₉HfO* + H*, by C–H scission", "outcome": "DFT converged a saddle, which in the learned potential leads from the whole precursor to the products.", "doubts": ["Some of these results are doubtful; see the notes after them."], "values": [{"quantity": "energy of the saddle, from the layer and the gas apart", "eV": {"r²SCAN+rVV10": 0.8, "optB88-vdW": 0.78, "rev-vdW-DF2": 1.05}, "agreement": "The slab's 3 methods with dispersion agree on the sign, and span 0.27 eV, or 34% of r²SCAN+rVV10's value."}, {"quantity": "barrier, from the bound precursor to the saddle", "eV": {"r²SCAN+rVV10": 1.65, "optB88-vdW": 1.8, "rev-vdW-DF2": 1.76}, "agreement": "The slab's 3 methods with dispersion span 0.15 eV, or 9% of r²SCAN+rVV10's value."}, {"quantity": "that top less the same reaction's on the clean face, each from its own reactants apart, in its own cell and at its own best site, which needn't be the same one", "eV": {"r²SCAN+rVV10": 3.13, "optB88-vdW": 2.35, "rev-vdW-DF2": 2.78}, "agreement": "The slab's 3 methods with dispersion agree on the sign, and span 0.78 eV, or 25% of r²SCAN+rVV10's value."}, {"quantity": "reaction energy with all the products on the surface, from the layer and the gas apart", "eV": {"r²SCAN+rVV10": 0.5, "optB88-vdW": 0.4, "rev-vdW-DF2": 0.75}, "agreement": "The slab's 3 methods with dispersion agree on the sign, and span 0.35 eV, or 70% of r²SCAN+rVV10's value."}], "states": [{"state": "the reaction's top", "energy_eV": 0.8, "lengths_Å": {"C176–H181": 1.84, "H181–Ru88": 1.71, "C176–Ru88": 2.44}, "height_of_its_Hf_above_the_undisturbed_layer's_highest_heavy_atom_Å": 1.3, "bonded_neighbours_Å": {"Ru88": "H181 1.71, C176 2.44, 9 Ru at 2.62 to 2.74", "C176": "H183 1.08, H182 1.08, C175 1.46, Ru88 2.44", "H181": "Ru88 1.71"}, "bader_charges_e": {"Ru88": 0.12, "C176": -0.13, "H181": -0.14}, "work_function_eV": 3.86, "dipole_e_Å": 1.07}, {"state": "the products on the surface", "energy_eV": 0.5, "lengths_Å": {"C176–H181": 3.4, "H181–Ru88": 1.84, "C176–Ru88": 4.17}, "height_of_its_Hf_above_the_undisturbed_layer's_highest_heavy_atom_Å": 2.5, "bonded_neighbours_Å": {"Ru88": "H181 1.84, 9 Ru at 2.55 to 2.73", "C176": "H183 1.08, H182 1.08, C175 1.41", "H181": "Ru88 1.84, Ru93 1.89, Ru92 1.93"}, "bader_charges_e": {"Ru88": 0.09, "C176": -0.08, "H181": -0.28}, "moments_muB": {"cell": 0.97, "Ru88": 0.0, "C176": 0.51, "H181": 0.0}, "work_function_eV": 4.09, "dipole_e_Å": 0.87}], "positions_Å": {"the reaction's top": "Ru88 4.01 5.51 12.43; Hf173 3.18 4.62 18.22; C174 2.35 6.46 16.65; C175 3.58 6.02 16.09; C176 3.71 5.27 14.84; C177 4.60 6.35 17.04; C178 3.99 6.98 18.14; C179 2.60 7.05 17.90; H180 1.39 6.35 16.16; H181 3.76 6.68 13.66; H182 2.79 4.76 14.62; H183 4.58 4.64 14.80; H184 5.65 6.11 16.96; H185 4.50 7.35 19.02; H186 1.86 7.48 18.56; C187 1.55 2.75 17.94; C188 1.95 2.65 19.29; C189 2.67 1.52 19.94; C190 1.50 3.82 19.95; C191 0.81 4.63 19.02; C192 0.85 3.97 17.76; H193 1.76 2.03 17.16; H194 2.05 0.62 19.96; H195 2.93 1.76 20.97; H196 3.60 1.26 19.42; H197 1.66 4.05 20.99; H198 0.34 5.58 19.22; H199 0.42 4.33 16.84; C200 4.26 4.88 20.18; H201 4.32 3.93 20.72; H202 5.29 5.20 19.98; H203 3.82 5.61 20.87; C204 5.10 2.13 17.45; O205 4.49 3.36 17.56; H206 5.66 1.88 18.37; H207 5.81 2.13 16.62; H208 4.37 1.33 17.27"}, "notes_on_the_results": {"doubts": ["Its product has a HfC₁₄H₁₉O with no bond to the face or the layer. Whether that would stay wasn't calculated.", "The search moved inhibitors by up to 2.2 Å across the face, and the energies include that. No barrier to those moves was calculated, so the layer may block more than this shows."]}}, {"sort": "scission of its Hf–Me bond", "equation": "Hf(MeCp)₂Me(OMe) → Hf(MeCp)₂(OMe)* + Me*", "outcome": "DFT converged a saddle, which in the learned potential leads from the whole precursor to the products. On the way in between the inhibitors, the potential found no hump that lay above both its own top of the reaction and a level 1.1 eV under the gas.", "doubts": ["Some of these results are doubtful; see the notes after them."], "values": [{"quantity": "energy of the saddle, from the layer and the gas apart", "eV": {"r²SCAN+rVV10": 0.78, "optB88-vdW": 0.65, "rev-vdW-DF2": 0.97}, "agreement": "The slab's 3 methods with dispersion agree on the sign, and span 0.32 eV, or 41% of r²SCAN+rVV10's value."}, {"quantity": "barrier, from the bound precursor to the saddle", "eV": {"r²SCAN+rVV10": 1.63, "optB88-vdW": 1.66, "rev-vdW-DF2": 1.68}, "agreement": "The slab's 3 methods with dispersion span 0.05 eV, or 3% of r²SCAN+rVV10's value."}, {"quantity": "reaction energy with all the products on the surface, from the layer and the gas apart", "eV": {"r²SCAN+rVV10": 0.01, "optB88-vdW": -0.09, "rev-vdW-DF2": 0.18}, "agreement": "The slab's 3 methods with dispersion disagree on the sign, and span 0.27 eV."}], "states": [{"state": "the reaction's top", "energy_eV": 0.78, "lengths_Å": {"Hf173–C200": 3.16, "C200–Ru76": 2.31}, "height_of_its_Hf_above_the_undisturbed_layer's_highest_heavy_atom_Å": 0.8, "bonded_neighbours_Å": {"Ru76": "C200 2.31, 9 Ru at 2.61 to 2.80", "Hf173": "O205 1.92, 10 C at 2.47 to 2.52", "C200": "H203 1.09, H202 1.09, H201 1.09, Ru76 2.31"}, "bader_charges_e": {"Ru76": 0.09, "Hf173": 2.24, "C200": -0.34}, "work_function_eV": 2.55, "dipole_e_Å": 2.21}, {"state": "the products on the surface", "energy_eV": 0.01, "lengths_Å": {"Hf173–C200": 4.89, "C200–Ru76": 2.24}, "height_of_its_Hf_above_the_undisturbed_layer's_highest_heavy_atom_Å": 1.9, "bonded_neighbours_Å": {"Ru76": "C200 2.24, 9 Ru at 2.55 to 2.78", "Hf173": "O205 1.94, 10 C at 2.46 to 2.56", "C200": "H203 1.09, H202 1.11, H201 1.12, Ru96 2.20, Ru76 2.24, Ru80 2.44"}, "bader_charges_e": {"Ru76": 0.12, "Hf173": 2.0, "C200": -0.39}, "moments_muB": {"cell": 0.82, "Ru76": 0.0, "Hf173": 0.56, "C200": 0.0}, "work_function_eV": 3.27, "dipole_e_Å": 1.58}], "notes_on_the_results": {"doubts": ["Its product has a HfC₁₃H₁₇O with no bond to the face or the layer. Whether that would stay wasn't calculated."]}}, {"sort": "an attack at the O that anchors the inhibitor, with a ligand going to the face's Ru", "equation": "[C₄H₇O]* + Hf(MeCp)₂Me(OMe) → Me* + [C₄H₇O]Hf(MeCp)₂(OMe)*", "outcome": "DFT converged a saddle. On the way in between the inhibitors, the potential found no hump that lay above both its own top of the reaction and a level 1.1 eV under the gas.", "doubts": ["Some of these results are doubtful; see the notes after them."], "values": [{"quantity": "energy of the saddle, from the layer and the gas apart", "eV": {"r²SCAN+rVV10": 0.72, "optB88-vdW": 0.55, "rev-vdW-DF2": 0.89}, "agreement": "The slab's 3 methods with dispersion agree on the sign, and span 0.34 eV, or 47% of r²SCAN+rVV10's value."}, {"quantity": "barrier, from the bound precursor to the saddle", "eV": {"r²SCAN+rVV10": 1.56, "optB88-vdW": 1.57, "rev-vdW-DF2": 1.6}, "agreement": "The slab's 3 methods with dispersion span 0.04 eV, or 3% of r²SCAN+rVV10's value."}, {"quantity": "reaction energy with all the products on the surface, from the layer and the gas apart", "eV": {"r²SCAN+rVV10": -0.81, "optB88-vdW": -1.28, "rev-vdW-DF2": -0.83}, "agreement": "The slab's 3 methods with dispersion agree on the sign, and span 0.47 eV, or 58% of r²SCAN+rVV10's value."}], "states": [{"state": "the reaction's top", "energy_eV": 0.72, "lengths_Å": {"Hf173–O141": 3.82, "Hf173–C200": 3.0, "C200–Ru97": 3.86, "O141–Ru97": 2.04}, "height_of_its_Hf_above_the_undisturbed_layer's_highest_heavy_atom_Å": 0.7, "bonded_neighbours_Å": {"Ru97": "O141 2.04, 9 Ru at 2.56 to 2.76", "O141": "C140 1.34, Ru97 2.04", "Hf173": "O205 1.93, 10 C at 2.45 to 2.56", "C200": "H203 1.08, H202 1.09, H201 1.09, Ru96 2.39"}, "bader_charges_e": {"Ru97": 0.25, "O141": -1.14, "Hf173": 2.24, "C200": -0.45}, "work_function_eV": 2.68, "dipole_e_Å": 2.1}, {"state": "the products on the surface", "energy_eV": -0.81, "lengths_Å": {"Hf173–O141": 2.0, "Hf173–C200": 5.12, "C200–Ru97": 2.23, "O141–Ru97": 4.87}, "height_of_its_Hf_above_the_undisturbed_layer's_highest_heavy_atom_Å": 2.0, "bonded_neighbours_Å": {"Ru97": "C200 2.23, 9 Ru at 2.58 to 2.71", "O141": "C140 1.34, Hf173 2.00", "Hf173": "O205 1.94, O141 2.00, 10 C at 2.51 to 2.59", "C200": "H203 1.10, H202 1.12, H201 1.12, Ru97 2.23, Ru96 2.25, Ru76 2.34"}, "bader_charges_e": {"Ru97": 0.09, "O141": -1.27, "Hf173": 2.4, "C200": -0.43}, "work_function_eV": 3.43, "dipole_e_Å": 1.47}], "notes_on_the_results": {"doubts": ["Its saddle wasn't followed down to the reactants and the products.", "Its product is a neutral HfC₁₇H₂₄O₂ with no bond to the face or the layer, which could desorb. That wasn't calculated, so its rate isn't that of anything's staying, and leaves out any escape before that product falls back."]}}], "rates": {"celsius": [150, 250, 350], "gas_pressure_Pa": 10, "log10_collisions_with_a_site_per_second": [4.1, 4.1, 4.0], "the_whole_molecule": {"vibrations": "estimated", "entropy_of_adsorption_J_per_mol_K_at_250_C_and_1_bar": -209, "desorption": {"log10_prefactor_per_second_at_250_C": 18.8, "arrhenius_activation_energy_eV_at_250_C": {"r²SCAN+rVV10": 0.73, "rev-vdW-DF2": 0.59, "optB88-vdW": 0.91}, "log10_rate_constant_per_second": {"r²SCAN+rVV10": [10.0, 11.7, 12.8], "rev-vdW-DF2": [11.6, 13.0, "at once"], "optB88-vdW": [7.9, 10.0, 11.4], "spread": [3.7, 3.0, null]}}, "log10_share_of_sites_taken_if_it_did_not_react": {"r²SCAN+rVV10": [-5.9, -7.6, -8.8], "rev-vdW-DF2": [-7.5, -9.0, -9.9], "optB88-vdW": [-3.8, -6.0, -7.4], "spread": [3.7, 3.0, 2.5]}}, "reactions": [{"equation": "Hf(MeCp)₂Me(OMe) → C₁₄H₁₉HfO* + H*, by C–H scission", "note": "By r²SCAN+rVV10 at 150 °C its H could return within a second, so its rate holds only if that H is carried off.", "vibrations": "estimated", "over_its_transition_state_from_the_bound_molecule": {"log10_prefactor_per_second_at_250_C": 10.6, "arrhenius_activation_energy_eV_at_250_C": {"r²SCAN+rVV10": 1.47, "rev-vdW-DF2": 1.58, "optB88-vdW": 1.62}, "log10_rate_constant_per_second": {"r²SCAN+rVV10": [-6.9, -3.6, -1.3], "rev-vdW-DF2": [-8.2, -4.6, -2.2], "optB88-vdW": [-8.7, -5.0, -2.5], "spread": [1.8, 1.4, 1.2]}}, "log10_reverse_rate_constant_per_second": {"r²SCAN+rVV10": [8.0, 8.6, 9.1], "rev-vdW-DF2": [8.0, 8.6, 9.1], "optB88-vdW": [7.1, 7.9, 8.5], "spread": [0.9, 0.7, 0.6]}, "log10_chance_that_a_colliding_molecule_reacts_before_it_leaves": {"r²SCAN+rVV10": [-17.0, -15.3, -14.1], "rev-vdW-DF2": [-19.9, -17.7, -16.1], "optB88-vdW": [-16.6, -15.1, -13.9], "spread": [3.3, 2.6, 2.2]}, "log10_rate_per_site_per_second_if_it_were_the_only_reaction": {"r²SCAN+rVV10": [-12.8, -11.2, -10.1], "rev-vdW-DF2": [-15.8, -13.6, -12.1], "optB88-vdW": [-12.5, -11.0, -9.9], "spread": [3.3, 2.6, 2.2]}}, {"equation": "Hf(MeCp)₂Me(OMe) → Hf(MeCp)₂(OMe)* + Me*", "note": "By r²SCAN+rVV10 at 150 °C its product mostly falls back, so its rate rests on the assumed further step, and would be higher if that is quicker.", "vibrations": "estimated", "over_its_transition_state_from_the_bound_molecule": {"log10_prefactor_per_second_at_250_C": 10.7, "log10_rate_constant_per_second": {"r²SCAN+rVV10": [-7.8, -4.3, -1.9], "rev-vdW-DF2": [-8.5, -4.8, -2.3], "optB88-vdW": [-8.2, -4.6, -2.2], "spread": [0.7, 0.5, 0.4]}}, "log10_rate_per_site_per_second_if_it_were_the_only_reaction": {"r²SCAN+rVV10": [-16.9, -16.9, -16.8], "rev-vdW-DF2": [-19.0, -18.6, -18.2], "optB88-vdW": [-15.8, -15.9, -16.0], "spread": [3.2, 2.7, 2.2]}}, {"equation": "[C₄H₇O]* + Hf(MeCp)₂Me(OMe) → Me* + [C₄H₇O]Hf(MeCp)₂(OMe)*, where the inhibitor's group is in square brackets", "vibrations": "estimated", "over_its_transition_state_from_the_bound_molecule": {"log10_prefactor_per_second_at_250_C": 10.0, "log10_rate_constant_per_second": {"r²SCAN+rVV10": [-7.8, -4.4, -2.1], "rev-vdW-DF2": [-8.2, -4.8, -2.4], "optB88-vdW": [-7.9, -4.5, -2.2], "spread": [0.4, 0.4, 0.3]}}, "log10_rate_per_site_per_second_if_it_were_the_only_reaction": {"r²SCAN+rVV10": [-13.7, -12.1, -11.0], "rev-vdW-DF2": [-15.8, -13.7, -12.3], "optB88-vdW": [-11.7, -10.4, -9.5], "spread": [4.1, 3.3, 2.8]}}]}}, "on_the_layer_with_one_molecule_missing": {"the_layer_alone": {"room_above_the_roomiest_site_Å": 3.1, "work_function_eV": 3.7, "dipole_e_Å": 1.22}, "binding": {"value": {"quantity": "adsorption energy of the whole precursor, which is negative where it binds", "eV": {"r²SCAN+rVV10": -1.19, "optB88-vdW": -1.27, "rev-vdW-DF2": -0.92}, "agreement": "The slab's 3 methods with dispersion agree on the sign, and span 0.35 eV, or 29% of r²SCAN+rVV10's value."}, "held_by": "no bond or hydrogen bond, going by distances", "shortest_distances_Å": {"its C to the face's Ru": 2.64}, "height_of_its_Hf_above_the_undisturbed_layer's_highest_heavy_atom_Å": 0.5, "bader_charge_of_the_bound_molecule_e": 0.11}, "reactions": [{"sort": "scission of one of its C–H bonds", "equation": "Hf(MeCp)₂Me(OMe) → C₁₄H₁₉HfO* + H*, by C–H scission", "outcome": "DFT converged a saddle, which in the learned potential leads from the whole precursor to the products. On the way in between the inhibitors, the potential found no hump that lay above both its own top of the reaction and a level 1.1 eV under the gas.", "values": [{"quantity": "energy of the saddle, from the layer and the gas apart", "eV": {"r²SCAN+rVV10": -0.06, "optB88-vdW": -0.11, "rev-vdW-DF2": 0.18}, "agreement": "The slab's 3 methods with dispersion disagree on the sign, and span 0.29 eV, about a value near zero."}, {"quantity": "barrier, from the bound precursor to the saddle", "eV": {"r²SCAN+rVV10": 1.13, "optB88-vdW": 1.16, "rev-vdW-DF2": 1.1}, "agreement": "The slab's 3 methods with dispersion span 0.06 eV, or 5% of r²SCAN+rVV10's value."}, {"quantity": "that top less the same reaction's on the clean face, each from its own reactants apart, in its own cell and at its own best site, which needn't be the same one", "eV": {"r²SCAN+rVV10": 2.27, "optB88-vdW": 1.47, "rev-vdW-DF2": 1.91}, "agreement": "The slab's 3 methods with dispersion agree on the sign, and span 0.80 eV, or 35% of r²SCAN+rVV10's value."}, {"quantity": "reaction energy with all the products on the surface, from the layer and the gas apart", "eV": {"r²SCAN+rVV10": -0.63, "optB88-vdW": -0.67, "rev-vdW-DF2": -0.37}, "agreement": "The slab's 3 methods with dispersion agree on the sign, and span 0.30 eV, or 48% of r²SCAN+rVV10's value."}], "states": [{"state": "the reaction's top", "energy_eV": -0.06, "lengths_Å": {"C192–H194": 1.61, "H194–Ru91": 1.7, "C192–Ru91": 2.32}, "height_of_its_Hf_above_the_undisturbed_layer's_highest_heavy_atom_Å": 0.9, "bonded_neighbours_Å": {"Ru91": "H194 1.70, C192 2.32, 9 Ru at 2.66 to 2.74", "C192": "H196 1.09, H195 1.09, O193 1.37, Ru91 2.32", "H194": "Ru91 1.70"}, "bader_charges_e": {"Ru91": 0.08, "C192": 0.47, "H194": -0.05}, "work_function_eV": 3.54, "dipole_e_Å": 1.36}, {"state": "the products on the surface", "energy_eV": -0.63, "lengths_Å": {"C192–H194": 2.57, "H194–Ru91": 1.83, "C192–Ru91": 2.15}, "height_of_its_Hf_above_the_undisturbed_layer's_highest_heavy_atom_Å": 0.6, "bonded_neighbours_Å": {"Ru91": "H194 1.83, C192 2.15, 9 Ru at 2.66 to 2.78", "C192": "H195 1.09, H196 1.11, O193 1.39, Ru91 2.15", "H194": "Ru91 1.83, Ru87 1.87, Ru86 1.88"}, "bader_charges_e": {"Ru91": 0.17, "C192": 0.41, "H194": -0.24}, "work_function_eV": 3.66, "dipole_e_Å": 1.26}]}, {"sort": "scission of its Hf–Me bond", "equation": "Hf(MeCp)₂Me(OMe) → Hf(MeCp)₂(OMe)* + Me*", "outcome": "Its products didn't keep their bonds as DFT relaxed them."}, {"sort": "an attack at the O that anchors the inhibitor, with a ligand going to the face's Ru", "equation": "[C₄H₇O]* + Hf(MeCp)₂Me(OMe) → Me* + [C₄H₇O]Hf(MeCp)₂(OMe)*", "outcome": "DFT converged a saddle. On the way in between the inhibitors, the potential found no hump that lay above both its own top of the reaction and a level 1.1 eV under the gas.", "doubts": ["Some of these results are doubtful; see the notes after them."], "values": [{"quantity": "energy of the saddle, from the layer and the gas apart", "eV": {"r²SCAN+rVV10": -0.32, "optB88-vdW": -0.48, "rev-vdW-DF2": -0.07}, "agreement": "The slab's 3 methods with dispersion agree on the sign, and span 0.41 eV, or 128% of r²SCAN+rVV10's value."}, {"quantity": "barrier, from the bound precursor to the saddle", "eV": {"r²SCAN+rVV10": 0.87, "optB88-vdW": 0.79, "rev-vdW-DF2": 0.85}, "agreement": "The slab's 3 methods with dispersion span 0.08 eV, or 9% of r²SCAN+rVV10's value."}, {"quantity": "reaction energy with all the products on the surface, from the layer and the gas apart", "eV": {"r²SCAN+rVV10": -1.63, "optB88-vdW": -1.68, "rev-vdW-DF2": -1.33}, "agreement": "The slab's 3 methods with dispersion agree on the sign, and span 0.35 eV, or 21% of r²SCAN+rVV10's value."}], "states": [{"state": "the reaction's top", "energy_eV": -0.32, "lengths_Å": {"Hf161–O117": 3.06, "Hf161–C188": 2.57, "C188–Ru83": 3.24, "O117–Ru83": 2.1}, "height_of_its_Hf_above_the_undisturbed_layer's_highest_heavy_atom_Å": 0.2, "bonded_neighbours_Å": {"Ru83": "O117 2.10, 9 Ru at 2.59 to 2.80", "O117": "C116 1.35, Ru83 2.10", "Hf161": "O193 1.94, 11 C at 2.48 to 2.60", "C188": "H189 1.08, H191 1.09, H190 1.09, Ru87 2.31, Hf161 2.57"}, "bader_charges_e": {"Ru83": 0.24, "O117": -1.16, "Hf161": 2.3, "C188": -0.47}, "work_function_eV": 2.89, "dipole_e_Å": 1.93}, {"state": "the products on the surface", "energy_eV": -1.63, "lengths_Å": {"Hf161–O117": 2.03, "Hf161–C188": 3.97, "C188–Ru83": 2.27, "O117–Ru83": 3.38}, "height_of_its_Hf_above_the_undisturbed_layer's_highest_heavy_atom_Å": 0.6, "bonded_neighbours_Å": {"Ru83": "C188 2.27, 9 Ru at 2.55 to 2.78", "O117": "C116 1.35, Hf161 2.03", "Hf161": "O193 1.93, O117 2.03, 10 C at 2.51 to 2.58", "C188": "H190 1.11, H189 1.11, H191 1.12, Ru88 2.25, Ru83 2.27, Ru87 2.29"}, "bader_charges_e": {"Ru83": 0.12, "O117": -1.28, "Hf161": 2.4, "C188": -0.44}, "work_function_eV": 3.11, "dipole_e_Å": 1.74}], "positions_Å": {"the reaction's top": "Ru83 5.35 3.07 12.35; Ru87 6.72 5.39 12.39; C116 4.80 1.32 14.43; O117 5.17 2.61 14.39; Hf161 6.26 3.88 16.95; C162 4.65 4.74 18.68; C163 4.11 3.47 18.37; C164 3.88 2.36 19.34; C165 3.71 3.51 17.02; C166 3.96 4.80 16.51; C167 4.55 5.57 17.54; H168 5.01 5.04 19.65; H169 4.68 2.26 20.07; H170 3.74 1.41 18.83; H171 2.96 2.56 19.90; H172 3.32 2.67 16.46; H173 3.72 5.12 15.50; H174 4.86 6.60 17.49; C175 7.59 5.27 18.62; C176 7.78 3.90 18.96; C177 7.43 3.24 20.26; C178 8.54 3.32 17.91; C179 8.75 4.28 16.92; C180 8.17 5.50 17.36; H181 7.08 6.00 19.22; H182 8.27 3.33 20.96; H183 7.23 2.18 20.13; H184 6.56 3.71 20.73; H185 8.84 2.28 17.86; H186 9.25 4.10 15.97; H187 8.18 6.44 16.84; C188 6.73 4.89 14.65; H189 7.35 5.70 15.00; H190 7.19 3.90 14.62; H191 5.65 4.98 14.67; C192 6.43 0.75 17.69; O193 6.28 1.94 16.98; H194 7.48 0.53 17.89; H195 6.01 -0.08 17.12; H196 5.91 0.79 18.65"}, "notes_on_the_results": {"doubts": ["Its saddle wasn't followed down to the reactants and the products."]}}], "rates": {"celsius": [150, 250, 350], "gas_pressure_Pa": 10, "log10_collisions_with_a_site_per_second": [4.1, 4.1, 4.0], "the_whole_molecule": {"vibrations": "estimated", "entropy_of_adsorption_J_per_mol_K_at_250_C_and_1_bar": -209, "desorption": {"log10_prefactor_per_second_at_250_C": 18.8, "arrhenius_activation_energy_eV_at_250_C": {"r²SCAN+rVV10": 1.08, "rev-vdW-DF2": 0.8, "optB88-vdW": 1.16}, "log10_rate_constant_per_second": {"r²SCAN+rVV10": [5.9, 8.4, 10.0], "rev-vdW-DF2": [9.1, 11.0, 12.2], "optB88-vdW": [5.0, 7.6, 9.4], "spread": [4.1, 3.4, 2.8]}}, "log10_share_of_sites_taken_if_it_did_not_react": {"r²SCAN+rVV10": [-1.8, -4.3, -6.0], "rev-vdW-DF2": [-5.0, -6.9, -8.2], "optB88-vdW": [-0.9, -3.5, -5.4], "spread": [4.1, 3.4, 2.8]}}, "reactions": [{"equation": "Hf(MeCp)₂Me(OMe) → C₁₄H₁₉HfO* + H*, by C–H scission", "note": "By r²SCAN+rVV10 at 150 °C its H could return within a second, so its rate holds only if that H is carried off.", "vibrations": "estimated", "over_its_transition_state_from_the_bound_molecule": {"log10_prefactor_per_second_at_250_C": 10.3, "arrhenius_activation_energy_eV_at_250_C": {"r²SCAN+rVV10": 0.93, "rev-vdW-DF2": 0.9, "optB88-vdW": 0.97}, "log10_rate_constant_per_second": {"r²SCAN+rVV10": [-0.8, 1.3, 2.8], "rev-vdW-DF2": [-0.4, 1.6, 3.0], "optB88-vdW": [-1.2, 1.0, 2.5], "spread": [0.8, 0.6, 0.5]}}, "log10_reverse_rate_constant_per_second": {"r²SCAN+rVV10": [6.4, 7.7, 8.5], "rev-vdW-DF2": [6.7, 7.9, 8.7], "optB88-vdW": [6.5, 7.7, 8.6], "spread": [0.3, 0.2, 0.2]}, "log10_chance_that_a_colliding_molecule_reacts_before_it_leaves": {"r²SCAN+rVV10": [-6.7, -7.1, -7.3], "rev-vdW-DF2": [-9.5, -9.4, -9.2], "optB88-vdW": [-6.1, -6.6, -6.9], "spread": [3.4, 2.8, 2.3]}, "log10_rate_per_site_per_second_if_it_were_the_only_reaction": {"r²SCAN+rVV10": [-2.6, -3.0, -3.2], "rev-vdW-DF2": [-5.4, -5.3, -5.2], "optB88-vdW": [-2.1, -2.5, -2.9], "spread": [3.3, 2.8, 2.3]}}, {"equation": "[C₄H₇O]* + Hf(MeCp)₂Me(OMe) → Me* + [C₄H₇O]Hf(MeCp)₂(OMe)*, where the inhibitor's group is in square brackets", "note": "By r²SCAN+rVV10 at 350 °C its product mostly falls back, so its rate rests on the assumed further step, and would be higher if that is quicker.", "vibrations": "estimated", "over_its_transition_state_from_the_bound_molecule": {"log10_prefactor_per_second_at_250_C": 10.2, "arrhenius_activation_energy_eV_at_250_C": {"r²SCAN+rVV10": 0.81, "rev-vdW-DF2": 0.78, "optB88-vdW": 0.72}, "log10_rate_constant_per_second": {"r²SCAN+rVV10": [0.6, 2.4, 3.7], "rev-vdW-DF2": [0.9, 2.7, 3.9], "optB88-vdW": [1.6, 3.3, 4.4], "spread": [1.0, 0.9, 0.7]}}, "log10_reverse_rate_constant_per_second": {"r²SCAN+rVV10": [-3.5, -0.6, 1.4], "rev-vdW-DF2": [-3.0, -0.1, 1.8], "optB88-vdW": [-2.2, 0.5, 2.4], "spread": [1.3, 1.1, 1.0]}, "log10_rate_of_first_reaching_its_product_per_site_per_second": {"r²SCAN+rVV10": [-1.2, -1.9, -2.3], "rev-vdW-DF2": [-4.1, -4.3, -4.3], "optB88-vdW": [0.7, -0.3, -1.0], "spread": [4.8, 4.0, 3.3]}, "log10_rate_per_site_per_second_if_it_were_the_only_reaction": {"r²SCAN+rVV10": [-1.2, -2.0, -3.8], "rev-vdW-DF2": [-4.1, -4.5, -6.1], "optB88-vdW": [0.7, -0.9, -3.4], "spread": [4.8, 3.6, 2.7]}}]}}, "run_times": ["annealing of the layer with the learned potential PET-MAD and D3(BJ), 2 runs (160 to 172 atoms): 555 to 1,601 s each on 16 vCPUs (AMD EPYC).", "search for the precursor's poses on the layer with the learned potential PET-MAD and D3(BJ), 2 runs (196 to 208 atoms): 895 to 949 s each on 16 vCPUs (AMD EPYC, Intel Xeon).", "search for the precursor's reaction in the layer with the learned potential PET-MAD and D3(BJ), 6 runs (196 to 208 atoms): 2,926 to 5,401 s each on 16 vCPUs (AMD EPYC, Intel Xeon).", "r²SCAN+rVV10 relaxation of a molecule in the DFT code, with the learned potential PET-MAD choosing the steps (36 atoms): 74 s on 16 vCPUs (AMD EPYC).", "r²SCAN+rVV10 single point of a molecule in the DFT code, with a search for lower electronic states (36 atoms): 57 s on 16 vCPUs (AMD EPYC).", "r²SCAN+rVV10 relaxation, with the learned potential PET-MAD choosing the steps, 22 runs (160 to 208 atoms): 86 to 3,107 s each on 16 vCPUs (AMD EPYC, Intel Xeon).", "anneals by molecular dynamics, and relaxations with a learned potential, and not DFT, 12 runs (196 to 208 atoms): 151 to 272 s each on one shared H100.", "r²SCAN+rVV10 single point, with a search for lower electronic states, 12 runs (160 to 208 atoms): 1,733 to 11,524 s each on 16 vCPUs (AMD EPYC, Intel Xeon).", "r²SCAN+rVV10 search for a saddle in the DFT code, with the learned potential PET-MAD choosing the steps, 10 runs (196 to 208 atoms): 741 to 7,229 s each on 16 vCPUs (AMD EPYC, Intel Xeon).", "a run of the DFT code that needed more memory, 2 runs (208 atoms): 821 to 904 s each on 16 vCPUs (AMD EPYC).", "r²SCAN+rVV10 single point, with a search for lower electronic states, 4 runs (208 atoms): 935 to 2,499 s each on 32 vCPUs (AMD EPYC, Intel Xeon).", "r²SCAN+rVV10 relaxation, with the learned potential PET-MAD choosing the steps, 2 runs (208 atoms): 1,350 to 2,589 s each on 32 vCPUs (AMD EPYC, Intel Xeon).", "rev-vdW-DF2 single point, with a search for lower electronic states, 12 runs (160 to 208 atoms): 829 to 4,029 s each on 16 vCPUs (AMD EPYC, Intel Xeon).", "optB88-vdW single point, with a search for lower electronic states, 12 runs (160 to 208 atoms): 879 to 3,905 s each on 16 vCPUs (AMD EPYC, Intel Xeon).", "rev-vdW-DF2 single point of a molecule in the DFT code, with a search for lower electronic states (36 atoms): 27 s on 16 vCPUs (AMD EPYC).", "optB88-vdW single point of a molecule in the DFT code, with a search for lower electronic states (36 atoms): 40 s on 16 vCPUs (Intel Xeon).", "rev-vdW-DF2 single point, with a search for lower electronic states, 2 runs (208 atoms): 544 to 1,164 s each on 32 vCPUs (AMD EPYC, Intel Xeon).", "optB88-vdW single point, with a search for lower electronic states, 2 runs (208 atoms): 495 to 932 s each on 32 vCPUs (AMD EPYC, Intel Xeon)."]}